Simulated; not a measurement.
{"formula": "CoMnIO6", "space_group": "P-31c", "property": "refractive index and optical absorption", "method": {"name": "r²SCAN+U by independent particles, moved to HSE06's gap, without excitons, local fields, phonons or spin–orbit coupling", "program": "dft", "known_error": "We have no test on magnets, and in our tests on 54 other crystals with direct gaps over 1.2 eV, it missed the refractive index measured below the gap by 3% on average."}, "notes": ["In a magnet one shift for all transitions is crude, and those within an ion's own shell, which colour many such crystals, are missing. If p, d or f levels of I form a band edge, spin–orbit coupling mixes them, which can brighten a weak or forbidden transition, though not one that parity forbids.", "The onsets share the error of HSE06's gap. In our tests on 44 magnetic insulators of 3d metals, HSE06 missed the measured gap, mostly an edge of absorption, by 0.7 eV on average, and was usually too wide.", "The remaining notes are on the crystal's structure and ground state.", "In our tests on oxides of divalent Mn or Ni, the gap in r²SCAN with a U was mostly too narrow, by up to 1.8 eV.", "r²SCAN+U can choose the wrong magnetic order, or give one to a crystal that really has none."], "caution": "Some of these results are doubtful; see the notes after them.", "structure": {"cell": {"a": 4.947, "c": 9.349}, "sites": [["Co", "2c", "1/3", "2/3", 0.25], ["Mn", "2b", 0, 0, 0], ["I", "2d", "2/3", "1/3", 0.25], ["O", "12i", 0.0021, 0.3618, 0.6384]], "relaxed_in": "r²SCAN+U (U = 2.3 eV on Co and 1.7 eV on Mn)", "starting_structure": "a calculated one from the Alexandria database"}, "values": {"refractive_index_at_long_wavelengths": 2.16, "electronic_permittivity": 4.65, "refractive_index_at_589_nm": 2.25, "refractive_index_at_589_nm_by_polarisation": {"across c": 2.31, "along c": 2.14}, "birefringence_at_long_wavelengths": 0.146, "birefringence_at_589_nm": 0.169, "abbe_number": 15, "onset_of_direct_absorption_at_1_per_μm_eV": 3.56, "onset_above_band_gap_eV": 0.2, "onset_of_direct_absorption_at_10_per_μm_eV": 3.6, "direct_absorption_at_589_nm_per_μm": 0, "efficiency_of_an_ideal_solar_cell_0.5_μm_thick_by_direct_absorption_percent": 1.1}, "ground_state": {"method": "r²SCAN+U", "program": "dft", "energy_above_hull_meV_per_atom": 42, "magnetic_order": "antiferromagnetic"}, "notes_on_the_results": {"notes": ["Every transition is moved up by 0.96 eV, which makes the least direct gap 3.42 eV, as in HSE06. The band gap in HSE06 is 3.36 eV, and without phonons nothing is absorbed between the two.", "The transition across r²SCAN+U's least direct gap, at Γ, is forbidden or nearly so: its Kane energy 2|p|²/m is under 0.01 eV. The first transition at that point whose mean Kane energy is 1 eV or more lies 1.35 eV higher.", "The polarisations' onsets lie close together: their spread, from where one reaches 1 per μm to where all do, is 0.03 eV.", "Up to 10 eV, the mean ε₂, smoothed by 0.1 eV, has 5 peaks, of which the lowest in energy and the most prominent are 4.1 at 3.8 eV, 3.5 at 5.1 eV, 5.0 at 6.7 eV and 4.7 at 7.4 eV.", "If this gap lies between the filled and the empty d levels of Co, HSE06 may overstate it, since in pyrite it sets such levels over 1 eV farther apart than GW does (Zhang and Jiang, 2021, Front. Chem. 9, 747972). The onsets would then be too high, and the index too low."]}, "run_times": {"this_property": ["HSE06 single point with band energies (18 atoms, 48 k-points, bands at 5 k-points, spin-polarised): 72 s on 16 vCPUs (Intel Xeon).", "r²SCAN+U single point with independent-particle optics (18 atoms, 256 k-points, 152 bands, k·p interpolation between the k-points, spin-polarised): 86 s on 16 vCPUs (Intel Xeon).", "r²SCAN+U single point with independent-particle optics (18 atoms, 256 k-points, 1 k-point for the optics, 45 empty bands, spin-polarised): 43 s on 16 vCPUs (Intel Xeon).", "Together these used 54 vCPU-minutes."]}}